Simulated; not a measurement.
{"formula": "Pd7Se4", "space_group": "P2_12_12", "property": "phonon spectrum", "method": {"name": "harmonic phonons by finite displacements in r²SCAN", "program": "The DFT code for the forces and phonopy 4.13 for the interpolation, with our own scripts for the force constants and sums", "known_error": "In our tests on crystals that r²SCAN makes metals without moments, the entropy at 298 K was typically 2% from the measured one and at worst 13% too low (13 crystals), the highest optical frequency at Γ, without any longitudinal shift, typically 4% and at worst 14% (14), and the zone's boundary wasn't tested."}, "notes": ["The force constants are from frozen waves at 8 distinct wavevectors, on a superlattice that is at least 10 Å across.", "The k-mesh stands for a supercell 41 Å across, and not the 48 or more that we aim at in a metal, to keep within our limits on one calculation's memory and time.", "The electrons are smeared by 0.15 eV, which weakens any anomaly that comes from the Fermi surface.", "The sums over the modes are given whether or not the crystal survives to each temperature, and leave out anharmonicity, thermal expansion and the electrons' part.", "The k-points can move a metal's low modes far: in our tests a denser mesh raised one by half in one metal, and made a large imaginary one real in another.", "An instability that the Fermi surface causes between the calculated wavevectors could be missed, as could a weak one to a uniform strain.", "The Debye temperature is that of a Debye spectrum with the same mean frequency, and can lie far from the usual one, which rests on the sound waves.", "The dispersion's lines are in the reciprocal axes of the conventional cell, and run from Γ up to the wave that doubles the primitive cell. A point with * is interpolated, which is least sure for the lowest branches, and can make a real mode imaginary.", "Wavevectors q are in the reciprocal axes of the conventional cell."], "values": {"has_imaginary_modes": false, "highest_frequency_cm-1": 260, "optical_frequencies_at_gamma_cm-1": [49, 52, 58, 66, 68, 71, 74, 79, 79, 80, 87, 87, 90, 91, 94, 97, 99, 100, 100, 104, 106, 110, 114, 121, 122, 122, 126, 129, 130, 136, 143, 143, 144, 148, 150, 152, 155, 156, 165, 165, 167, 167, 168, 176, 181, 185, 185, 193, 194, 200, 201, 204, 210, 217, 218, 225, 226, 236, 237, 241, 250, 255, 258], "frequencies_at_zone_boundary_cm-1": {"q = (0, 1/2, 0)": [27, 27, 39, 39, 60, 60, 64, 64, 72, 72, 73, 73, 77, 77, 87, 87, 91, 91, 95, 95, 102, 102, 111, 111, 112, 112, 118, 118, 125, 125, 135, 135, 140, 140, 143, 143, 145, 145, 154, 154, 159, 159, 165, 165, 167, 167, 177, 177, 184, 184, 195, 195, 201, 201, 206, 206, 219, 219, 222, 222, 238, 238, 246, 246, 257, 257], "q = (1/2, 0, 0)": [36, 36, 40, 40, 60, 60, 64, 64, 70, 70, 80, 80, 82, 82, 88, 88, 89, 89, 98, 98, 101, 101, 111, 111, 112, 112, 119, 119, 127, 127, 130, 130, 133, 133, 145, 145, 146, 146, 153, 153, 159, 159, 162, 162, 169, 169, 184, 184, 188, 188, 190, 190, 202, 202, 207, 207, 215, 215, 222, 222, 243, 243, 246, 246, 255, 255], "q = (1/2, 1/2, 0)": [36, 36, 44, 44, 59, 59, 60, 60, 73, 73, 80, 80, 82, 82, 91, 91, 95, 95, 95, 95, 101, 101, 102, 102, 115, 115, 120, 120, 122, 122, 127, 127, 141, 141, 143, 143, 145, 145, 151, 151, 158, 158, 164, 164, 170, 170, 184, 184, 185, 185, 192, 192, 202, 202, 208, 208, 213, 213, 221, 221, 242, 242, 248, 248, 255, 255], "q = (1/2, 1/2, 1/2)": [45, 45, 56, 56, 60, 60, 63, 63, 73, 73, 80, 80, 84, 84, 89, 89, 92, 92, 96, 96, 100, 100, 106, 106, 110, 110, 119, 119, 125, 125, 130, 130, 131, 131, 139, 139, 150, 150, 154, 154, 160, 160, 163, 163, 164, 164, 181, 181, 183, 183, 201, 201, 203, 203, 210, 210, 216, 216, 234, 234, 239, 239, 244, 244, 255, 255], "q = (0, 0, 1/2)": [49, 52, 55, 59, 59, 62, 67, 68, 70, 72, 75, 80, 80, 81, 83, 89, 90, 91, 96, 97, 98, 98, 100, 109, 112, 115, 116, 118, 118, 134, 135, 136, 137, 142, 143, 144, 148, 149, 149, 151, 153, 159, 164, 164, 168, 170, 176, 179, 180, 183, 184, 187, 204, 206, 210, 216, 219, 226, 234, 235, 237, 238, 239, 250, 252, 260], "q = (0, 1/2, 1/2)": [52, 52, 58, 58, 60, 60, 63, 63, 73, 73, 77, 77, 82, 82, 86, 86, 90, 90, 93, 93, 99, 99, 106, 106, 116, 116, 118, 118, 125, 125, 127, 127, 137, 137, 144, 144, 148, 148, 155, 155, 158, 158, 162, 162, 169, 169, 180, 180, 185, 185, 189, 189, 192, 192, 215, 215, 228, 228, 230, 230, 237, 237, 244, 244, 258, 258], "q = (1/2, 0, 1/2)": [52, 52, 58, 58, 61, 61, 69, 69, 71, 71, 74, 74, 80, 80, 83, 83, 92, 92, 96, 96, 103, 103, 105, 105, 114, 114, 118, 118, 122, 122, 128, 128, 134, 134, 144, 144, 147, 147, 157, 157, 159, 159, 163, 163, 166, 166, 180, 180, 186, 186, 194, 194, 204, 204, 206, 206, 226, 226, 230, 230, 239, 239, 244, 244, 255, 255]}, "dispersion_cm-1": {"(ζ, 0, 0)": {"ζ = 0": [0, 0, 0, 49, 52, 58, 66, 68, 71, 74, 79, 79, 80, 87, 87, 90, 91, 94, 97, 99, 100, 100, 104, 106, 110, 114, 121, 122, 122, 126, 129, 130, 136, 143, 143, 143, 148, 150, 152, 155, 156, 165, 165, 167, 167, 168, 176, 181, 185, 185, 193, 194, 200, 201, 204, 210, 217, 218, 225, 226, 236, 237, 241, 250, 255, 258], "ζ = 1/4*": [19, 22, 43, 49, 52, 52, 61, 65, 71, 75, 77, 80, 82, 82, 85, 89, 90, 95, 97, 98, 103, 103, 108, 110, 112, 114, 118, 119, 121, 124, 128, 135, 137, 139, 140, 143, 148, 148, 152, 155, 157, 160, 163, 166, 168, 169, 179, 182, 186, 188, 190, 196, 200, 201, 205, 208, 217, 219, 220, 224, 240, 240, 243, 249, 255, 257], "ζ = 1/2": [36, 36, 40, 40, 60, 60, 64, 64, 70, 70, 80, 80, 82, 82, 88, 88, 89, 89, 98, 98, 101, 101, 111, 111, 112, 112, 119, 119, 127, 127, 130, 130, 133, 133, 145, 145, 146, 146, 153, 153, 159, 159, 162, 162, 169, 169, 184, 184, 188, 188, 190, 190, 202, 202, 207, 207, 215, 215, 222, 222, 243, 243, 246, 246, 255, 255]}, "(0, ζ, 0)": {"ζ = 0": [0, 0, 0, 49, 52, 58, 66, 68, 71, 74, 79, 79, 80, 87, 87, 90, 91, 94, 97, 99, 100, 100, 104, 106, 110, 114, 121, 122, 122, 126, 129, 130, 136, 143, 143, 143, 148, 150, 152, 155, 156, 165, 165, 167, 167, 168, 176, 181, 185, 185, 193, 194, 200, 201, 204, 210, 217, 218, 225, 226, 236, 237, 241, 250, 255, 258], "ζ = 1/4*": [14, 20, 31, 39, 53, 61, 66, 67, 67, 75, 77, 77, 82, 84, 85, 90, 91, 92, 94, 96, 99, 103, 106, 106, 115, 115, 119, 121, 123, 125, 129, 135, 136, 140, 143, 144, 147, 149, 151, 155, 157, 163, 165, 166, 167, 168, 177, 179, 184, 184, 194, 195, 200, 202, 204, 209, 218, 219, 224, 224, 237, 239, 242, 249, 256, 258], "ζ = 1/2": [27, 27, 39, 39, 60, 60, 64, 64, 72, 72, 73, 73, 77, 77, 87, 87, 91, 91, 95, 95, 102, 102, 111, 111, 112, 112, 118, 118, 125, 125, 135, 135, 140, 140, 143, 143, 145, 145, 154, 154, 159, 159, 165, 165, 167, 167, 177, 177, 184, 184, 195, 195, 201, 201, 206, 206, 219, 219, 222, 222, 238, 238, 246, 246, 257, 257]}, "(0, 0, ζ)": {"ζ = 0": [0, 0, 0, 49, 52, 58, 66, 68, 71, 74, 79, 79, 80, 87, 87, 90, 91, 94, 97, 99, 100, 100, 104, 106, 110, 114, 121, 122, 122, 126, 129, 130, 136, 143, 143, 143, 148, 150, 152, 155, 156, 165, 165, 167, 167, 168, 176, 181, 185, 185, 193, 194, 200, 201, 204, 210, 217, 218, 225, 226, 236, 237, 241, 250, 255, 258], "ζ = 1/4*": [30, 39, 44, 59, 59, 64, 66, 66, 71, 71, 76, 77, 82, 85, 87, 89, 90, 90, 96, 99, 102, 105, 106, 108, 109, 113, 113, 120, 120, 125, 129, 129, 131, 138, 141, 145, 148, 151, 155, 157, 157, 161, 163, 165, 168, 172, 175, 179, 182, 186, 186, 193, 200, 205, 209, 210, 220, 222, 229, 230, 231, 241, 248, 250, 254, 255], "ζ = 1/2": [49, 52, 55, 59, 59, 62, 67, 68, 70, 72, 75, 80, 80, 81, 83, 89, 90, 91, 96, 97, 98, 98, 100, 109, 112, 115, 116, 118, 118, 134, 135, 136, 137, 142, 143, 144, 148, 149, 149, 151, 153, 159, 164, 164, 168, 170, 176, 179, 180, 183, 184, 187, 204, 206, 210, 216, 219, 226, 234, 235, 237, 238, 239, 250, 252, 260]}}, "density_of_states": {"bin_width_cm-1": 20, "percent_of_modes": [0, 2, 6, 11, 12, 12, 10, 11, 9, 9, 6, 6, 7]}, "mean_frequency_cm-1": 140, "mean_frequency_by_element_cm-1": {"Pd": 125, "Se": 167}, "debye_temperature_of_the_mean_frequency_K": 270, "widest_gap_cm-1": 0, "zero_point_energy_meV_per_atom": 26.1, "vibrational_free_energy_meV_per_atom": {"50 K": 25, "100 K": 20, "200 K": -2, "298 K": -36, "600 K": -185, "1000 K": -441}, "vibrational_entropy_J_per_K_mol_atoms": {"50 K": 4.9, "100 K": 14.3, "200 K": 28.6, "298 K": 37.9, "600 K": 54.9, "1000 K": 67.6}, "isochoric_heat_capacity_J_per_K_mol_atoms": {"50 K": 9.2, "100 K": 17.7, "200 K": 22.7, "298 K": 23.9, "600 K": 24.7, "1000 K": 24.8}, "isochoric_specific_heat_at_298_K_J_per_g_K": 0.247, "mean_on_site_force_constant_N_per_m": {"Pd": 116, "Se": 149}, "rms_displacement_along_one_axis_at_298_K_Å": {"Pd": 0.096, "Se": 0.092}, "rms_displacement_along_one_axis_at_0_K_Å": {"Pd": 0.04, "Se": 0.04}, "rms_displacement_by_axis_at_298_K_Å": {"Pd": {"a": 0.099, "b": 0.097, "c": 0.092}, "Se": {"a": 0.094, "b": 0.096, "c": 0.086}}}, "structure": {"cell": {"a": 7.038, "b": 10.36, "c": 5.3}, "sites": [["Pd", "2a", 0, 0, 0.177], ["Pd", "4c", 0.0865, 0.2263, 0.4935], ["Pd", "4c", 0.1259, 0.6328, 0.8378], ["Pd", "4c", 0.1888, 0.4172, 0.1482], ["Se", "2a", 0, 0, 0.6717], ["Se", "2b", 0, 0.5, 0.4999], ["Se", "4c", 0.1746, 0.7803, 0.1843]], "relaxed_in": "r²SCAN", "starting_structure": "a calculated one from the Materials Project"}, "ground_state": {"method": "r²SCAN", "program": "dft", "energy_above_hull_meV_per_atom": 0, "magnetic_order": "none"}, "notes_on_the_results": {"notes": ["The zone's boundary is listed only where a wave doubles the cell. The softest mode there has 71% of its kinetic energy on Pd and 29% on Se, and moves the atoms mostly along a.", "The spectrum has no gap wider than 6 cm⁻¹."]}, "run_times": {"this_property": ["r²SCAN single point, 157 runs: from 49 s (22 atoms, 128 k-points) to 4.3 min (44 atoms, 64 k-points) on 16 vCPUs (AMD EPYC), summing to 5.5 h.", "phonopy, phonon spectrum and thermal properties from given force constants (22 atoms): 2 s on 4 vCPUs (AMD EPYC).", "phonopy, phonon density of states from given force constants (22 atoms): 2 s on 4 vCPUs (AMD EPYC).", "phonopy, phonon dispersion from given force constants (22 atoms): 1 s on 4 vCPUs (AMD EPYC).", "Together these used 87 vCPU-hours."]}}